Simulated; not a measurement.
{"material": "A free film of non-polar orthorhombic (Pbcn) ZrO2 with (011) faces, 12 layers of cations thick, at its crystal's own lattice, bare", "series": ["A free film of non-polar orthorhombic (Pbcn) ZrO2 with (011) faces, at its crystal's own lattice, bare. What changes is the thickness.", "A free film of ZrO2 with faces that come from the fluorite cube's {110}, 12 layers of cations thick, at its crystal's own lattice, bare. What changes is the phase and its face.", "A free film of a compound in the phase non-polar orthorhombic (Pbcn) with (011) faces, 12 layers of cations thick, at its crystal's own lattice, bare. What changes is the compound."], "method": "Plane-wave PAW DFT in VASP 6.6.1, with static nuclei and a 600 eV cutoff, on a neutral periodic film of Zr24O48 with 14 Å of vacuum and a dipole correction. It was cut from the crystal's r²SCAN+rVV10 structure (indexed on a cell of 5.029, 5.615 and 5.183 Å at 90.0°, 90.0° and 90.0°), with a face of 5.029 × 7.641 Å at 90.0°. Energies are on a 2×1 k-mesh that is shifted off Γ. Levels are on a 2×2 one with Γ, which can miss a band's edge, and so are HSE06's energies, as differences from r²SCAN+rVV10's. One-shot HSE06 is HSE06's energy and levels on r²SCAN+rVV10's orbitals, without self-consistency. There is no vibrational energy, substrate or electrode. The learned potential PET-MAD, with an electrostatic term of ours, relaxed 484 arrangements of a face on 2 cuts between the layers of cations, with the inside held, and then 18 whole films. It also relaxed 8 starts made from the forms that like films take at another thickness or strain, in a smaller cell or in a like compound. This film comes from such a start. With steps from PET-MAD, r²SCAN+rVV10 relaxed 5 structures, and this is the lowest that keeps the phase. The others ended -1.30, -1.30, -1.30 and -1.30 eV from it. No larger cell was searched, and no other phase unless this film or a like one fell into it. Every atom was free, with no symmetry. The other functionals' values are single points on that structure and on its crystal's. By our own marks, a film keeps its phase if at most a twentieth of its middle layers' bonds break, as few are new, and as vectors they lie within 0.35 Å of the crystal's on average. A bond that moves by over 1.2 Å counts as broken.", "known_errors": ["r²SCAN+rVV10's bare surface energies, as means over Wulff shapes, against 17 measured on oxides, nearly all by calorimetry on powders: 28% off on average (our mark is 25%), and 7 are too large in size; the changes between them are 79% off (mark 50%), and 37 of 49 go the right way. This missed our marks. The measurements disagree too: monoclinic ZrO2 has 3.45 J/m² by its heat of solution (Radha et al., 2009), and 1.93 by that of adsorbing water (Drazin and Castro, 2015).", "r²SCAN+rVV10's shifts of the outer atoms, against 18 from diffraction on TiO2, Al2O3, MgO and ZnO: 64% off on average (our mark is 40%), and 12 are too large in size; 16 of 18 have the right sign. This missed our marks.", "The crystals' ionisation energies in HSE06, one-shot or self-consistent, against 9 from photoemission on oxides and GaN: 7% off on average (our mark is 10%), and 3 are too large in size; the changes between them are 71% off (mark 50%), and 24 of 27 go the right way. This missed our marks.", "A search with twice the effort, from another seed, found a lower form, by over 0.02 J/m², in 0 of 40 bare films that keep their phase. The largest gain was 0.00 J/m², or 0% of their mean surface energy.", "The records give the forms so found, but a film with no such start may have missed as much.", "In PBEsol, Quantum ESPRESSO's energies for each area differ from VASP's by 1.1% on average, in 82 of our bare films.", "On average over the 319 of our bare ZrO2 films that had both, one-shot HSE06 differs from self-consistent HSE06 by 0.2% in the energy for each area, +0.05 eV (+0.6%) in the ionisation energy and +0.12 eV (+2.4%) in the gap."], "doubts": ["Some of these results are doubtful; see the notes after them."], "thickness_at_the_crystal's_density_nm": 2.29, "r²SCAN+rVV10_phase": "Of the 66 bonds that its middle has as cut, it has broken 0, and it has made 0 new. As vectors they lie 0.03 Å from the crystal's. The coordination there is 5.7. So it keeps its phase. It is only metastable, as another film that was found lies 1.30 eV a cell (54 meV per cation) lower in r²SCAN+rVV10, at the same lattice. Of the 66 bonds that that one's middle has as cut, it has broken 0, and it has made 9 new. As vectors they lie 0.29 Å from the crystal's. The coordination there is 6.3. So it has left its phase, as it was cut. Of the compound's crystals that we calculated, each turned and strained to fit, the nearest to its middle is tetragonal (P4₂/nmc), with the atoms a root-mean-square 0.20 Å off, and the next is non-polar orthorhombic (Pbcn), at 0.26 Å. That is no close fit.", "energies": {"about": "The film's energy over that of its crystal, for the area of its two faces, so it's their mean.", "surface_energy_J_per_m2": {"r²SCAN+rVV10": 1.934, "r²SCAN": 1.704, "PBEsol": 1.58, "LDA": 1.822, "one-shot HSE06": 1.573, "spread_as_percent_of_the_main_value": 19}, "the_compound's_usual_phase": "monoclinic (P2₁/c)", "the_film's_energy_over_that_phase's_crystal_meV_per_cation": {"r²SCAN+rVV10": 529.0, "r²SCAN": 466.5, "PBEsol": 475.2, "LDA": 562.3, "one-shot HSE06": 423.0}, "its_own_crystal's_part_of_that_meV_per_cation": {"r²SCAN+rVV10": 142.5, "r²SCAN": 125.9, "PBEsol": 159.5, "LDA": 198.1, "one-shot HSE06": 108.6}}, "r²SCAN+rVV10_stress": {"about": "The film's stress beyond its crystal's, as the mean of its two faces. It's positive where a face would shrink, and x is along the cell's first axis.", "surface_stress_N_per_m": {"xx": 0.59, "yy": -0.89, "xy": 0.29}}, "levels_eV": {"the_top's_vacuum_over_the_bottom's": {"r²SCAN+rVV10": 0.02, "r²SCAN": 0.02, "PBEsol": 0.02, "LDA": 0.02}, "about_the_edges": "Against the vacuum beside each face. The film's own edges are its last filled and first empty levels, wherever in the film they lie. The crystal's edges are those of the bulk, placed by the mean potential at the middle layers' cations, so they leave out surface states and confinement.", "the_film's_own_edges": {"r²SCAN+rVV10": {"top": {"ionisation_energy": 6.72, "electron_affinity": 2.05}, "bottom": {"ionisation_energy": 6.7, "electron_affinity": 2.04}, "gap": 4.67}, "one-shot HSE06": {"top": {"ionisation_energy": 7.49, "electron_affinity": 1.6}, "bottom": {"ionisation_energy": 7.47, "electron_affinity": 1.58}, "gap": 5.89}}, "the_crystal's_edges": {"r²SCAN+rVV10": {"top": {"ionisation_energy": 6.9, "electron_affinity": 1.82}, "bottom": {"ionisation_energy": 6.89, "electron_affinity": 1.8}, "gap": 5.08}, "one-shot HSE06": {"top": {"ionisation_energy": 7.65, "electron_affinity": 1.32}, "bottom": {"ionisation_energy": 7.63, "electron_affinity": 1.3}, "gap": 6.34}}}, "r²SCAN+rVV10_structure": {"about": "Coordinations are Hoppe's effective ones, with their weighted bond lengths. An anion's charge is Bader's, with its hydrogens'. A face's anions are those down to 1.2 Å under its outer layer of cations. As cut, each layer has cations at more than one height, and the spacings are between the layers' mean heights, not between single planes.", "space_group_within_0.05_A": "P-1", "its_cut_leaves_two_like_faces": true, "the_crystal": {"coordination": 5.7, "bond_A": 2.096, "bader_charge_e": 2.69, "anions": ["8 O on 3 cations at 2.11 Å, -1.34 e"]}, "layers_of_cations_from_the_top": {"coordination": [4.3, 5.4, 5.7, 5.7, 5.7, 5.7, 5.7, 5.7, 5.7, 5.7, 5.4, 4.3], "bond_A": [2.008, 2.081, 2.094, 2.093, 2.098, 2.096, 2.096, 2.097, 2.093, 2.094, 2.082, 2.009], "bader_charge_e": [2.56, 2.65, 2.68, 2.69, 2.69, 2.69, 2.69, 2.69, 2.69, 2.68, 2.65, 2.57]}, "spacings_between_them_A": [1.849, 1.976, 1.893, 1.887, 1.928, 1.888, 1.893, 1.973, 1.857, 1.795], "their_changes_from_the_crystal's_percent": [-5.6, -2.9, 3.8, -0.6, -0.9, 1.3, -0.9, -0.6, 3.6, -2.5, -5.7], "each_face's_anions_and_any_foreign_ones_inside": {"top": ["3 O on 2 cations at 2.00 Å, -1.28 e", "2 O on 3 cations at 2.12 Å, -1.31 e"], "bottom": ["3 O on 2 cations at 2.00 Å, -1.28 e", "2 O on 3 cations at 2.12 Å, -1.31 e"]}, "cell_A": [[5.029, 0.0, 0.0], [0.0, 7.641, 0.0], [0.0, 0.0, 36.7]], "fractional_positions": {"O": "0.7765 0.2864 0.8099; 0.2153 0.9251 0.8002; 0.7880 0.6496 0.7803; 0.2794 0.2491 0.7627; 0.7030 0.0317 0.7550; 0.2269 0.6069 0.7444; 0.7225 0.3770 0.7246; 0.2207 0.9450 0.7122; 0.7694 0.7745 0.7050; 0.2718 0.3439 0.6892; 0.7696 0.1114 0.6714; 0.2743 0.6744 0.6591; 0.7292 0.5089 0.6529; 0.2379 0.0683 0.6412; 0.7337 0.8410 0.6204; 0.2320 0.4009 0.6063; 0.7752 0.2383 0.6003; 0.2751 0.8001 0.5873; 0.7729 0.5700 0.5686; 0.2728 0.1294 0.5554; 0.7302 0.9701 0.5490; 0.2283 0.5300 0.5352; 0.7296 0.3012 0.5158; 0.2274 0.8600 0.5029; 0.7699 0.6998 0.4971; 0.2679 0.2583 0.4843; 0.7691 0.0299 0.4648; 0.2672 0.5894 0.4510; 0.7248 0.4300 0.4447; 0.2246 0.9896 0.4315; 0.7222 0.7597 0.4128; 0.2228 0.3212 0.3997; 0.7660 0.1586 0.3937; 0.2640 0.7186 0.3796; 0.7606 0.4913 0.3590; 0.2681 0.0505 0.3472; 0.7230 0.8850 0.3410; 0.2277 0.4482 0.3286; 0.7248 0.2160 0.3108; 0.2270 0.7851 0.2949; 0.7755 0.6142 0.2879; 0.2734 0.1822 0.2755; 0.7690 0.9527 0.2557; 0.2924 0.5278 0.2449; 0.7156 0.3104 0.2371; 0.2069 0.9100 0.2196; 0.7799 0.6347 0.1999; 0.2184 0.2731 0.1901", "Zr": "0.4903 0.1141 0.7964; 0.9439 0.4195 0.7686; 0.0112 0.8336 0.7577; 0.4859 0.1408 0.7094; 0.4918 0.5831 0.7034; 0.9968 0.8670 0.6629; 0.9988 0.3131 0.6488; 0.5029 0.6000 0.6098; 0.5009 0.0406 0.5989; 0.0017 0.3281 0.5565; 0.0005 0.7714 0.5467; 0.4992 0.0572 0.5059; 0.4986 0.5024 0.4941; 0.9972 0.7882 0.4534; 0.9963 0.2316 0.4435; 0.4969 0.5191 0.4011; 0.4947 0.9598 0.3904; 0.9987 0.2466 0.3511; 0.0007 0.6924 0.3372; 0.5047 0.9764 0.2968; 0.5103 0.4183 0.2904; 0.9844 0.7260 0.2424; 0.0518 0.1399 0.2315; 0.5047 0.4456 0.2035"}}, "notes_on_the_results": {"doubts": ["ZrO2's free Pbcn crystal isn't quite a minimum in r²SCAN+rVV10. ", "Any faces with which it leaves its phase are passed over, so its faces needn't be those that it has at other thicknesses.", "No barrier towards the lower film was calculated, so this one may only rest on a shoulder on the way there."]}, "run_times": ["a crystal's r²SCAN+rVV10 relaxation in VASP, with steps from PET-MAD, 10 runs (12 to 24 atoms): 274 to 1,537 s each on 16 vCPUs (AMD EPYC, Intel Xeon).", "a search of the faces with the learned potential PET-MAD, 2 runs (72 atoms): 221 to 353 s each on 16 vCPUs (AMD EPYC).", "a film's r²SCAN+rVV10 relaxation in VASP, with steps from PET-MAD, 13 runs (72 atoms): 546 to 3,779 s each on 16 vCPUs (AMD EPYC, Intel Xeon).", "relaxations with the learned potential PET-MAD, 2 runs (72 atoms): 58 to 74 s each on 8 vCPUs (AMD EPYC, Intel Xeon).", "a film's single points in VASP, in r²SCAN+rVV10, r²SCAN, PBEsol and the LDA, with Bader's charges by critic2 (72 atoms): 1,386 s on 16 vCPUs (Intel Xeon).", "a film's one-shot HSE06 single point in VASP, after one in r²SCAN+rVV10 (72 atoms): 1,196 s on 32 vCPUs (Intel Xeon).", "a crystal's single points in VASP, in r²SCAN+rVV10, r²SCAN, PBEsol and the LDA, with Bader's charges by critic2 (12 atoms): 126 s on 8 vCPUs (AMD EPYC).", "a crystal's one-shot HSE06 single point in VASP, after one in r²SCAN+rVV10, 3 runs (12 atoms): 118 to 199 s each on 8 vCPUs (AMD EPYC).", "a crystal's single points in VASP, in r²SCAN+rVV10, r²SCAN, PBEsol and the LDA, with Bader's charges by critic2, 2 runs (12 atoms): 179 to 256 s each on 16 vCPUs (AMD EPYC).", "a crystal's r²SCAN+rVV10 relaxation in VASP, with steps from PET-MAD, 2 runs (12 atoms): 330 to 446 s each on 8 vCPUs (Intel Xeon)."]}